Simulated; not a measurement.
{"formula": "HgIn2Te2", "space_group": "P2_1/m", "property": "Bader charges", "method": {"name": "r²SCAN+rVV10, with Bader's analysis of the density", "program": "our DFT code", "known_error": "In our tests on over 100 crystals, our DFT code's and VASP's mean charges of an element differed by 0.01 e in the median, and by about 0.3 e at most, in perchlorates, where our DFT code's match a calculation with all the electrons."}, "notes": ["Sites are numbered by element in the order of the structure's list, and are given only where an element's atoms differ by 0.05 e or more.", "A Bader charge is not an oxidation state: in a salt it's usually smaller, and in an alloy it also counts how the atoms share the space.", "Our own script averages the atoms' charges, and gives any maximum of the density on a bond between two like atoms of a non-metal or metalloid to those atoms.", "Electrons between the atoms, as in an electride, count as an atom's unless the density has a maximum there.", "The values leave out spin–orbit coupling."], "values": {"mean_charges_e": {"Hg": -0.12, "In": 0.69, "Te": -0.63}, "charges_of_unlike_sites_e": {"In1": 0.72, "In2": 0.66, "Te1": -0.67, "Te2": -0.59}, "mean_basin_volumes_Å3": {"Hg": 32.2, "In": 22.2, "Te": 37.1}}, "structure": {"cell": {"a": 6.159, "b": 4.251, "c": 11.544, "beta": 94.18}, "sites": [["Hg", "2e", 0.2003, 0.25, 0.0392], ["In", "2e", 0.738, 0.25, 0.3929], ["In", "2e", 0.7892, 0.25, 0.7873], ["Te", "2e", 0.2378, 0.25, 0.4047], ["Te", "2e", 0.2904, 0.25, 0.788]], "relaxed_in": "r²SCAN+rVV10", "starting_structure": "a calculated one from the Alexandria database"}, "ground_state": {"method": "r²SCAN+rVV10", "program": "our DFT code", "energy_above_hull_meV_per_atom": 86, "magnetic_order": "none"}, "run_times": {"this_property": ["Our DFT code, r²SCAN+rVV10 single point with Bader charges (10 atoms, 288 k-points): 16 s on 16 vCPUs (AMD EPYC)."]}}